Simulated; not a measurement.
{"fragment": "I", "formula": "I", "face": "Al₃Ti(110)", "about": "Part of a network of reactions for the thermal atomic layer deposition of Al3Ti on itself. The slab was cut from the crystal at rev-vdW-DF2's lattice (a = 3.833, c = 8.610 Å), and is 8.1 Å thick, with its lowest 57% of atoms held and Al outermost. In rev-vdW-DF2 it had the lowest surface energy of 23 endings of 9 low-index faces that aren't polar, each in its smallest cell, at chemical potentials midway between those of the film's equilibria with its two neighbouring solids. In rev-vdW-DF2's tests of this slab with Cl, CO and an adatom, a finer k-mesh than the energies' moved an energy of adsorption by up to 0.03 eV (1.9%), a wider cell (where the site was the same) by 0.007 eV (0.5%), and more held layers by 0.07 eV (4.5%), where the percentages are of those energies' mean size.", "method": "Plane-wave PAW DFT. rev-vdW-DF2 made the structures and vibrations, from starts that learned potentials proposed, and r²SCAN+rVV10, optB88-vdW and RPBE are single points on those structures. optB88-vdW is close kin to rev-vdW-DF2, so their agreement shows little, and RPBE has no dispersion, so it binds large fragments too weakly. A star marks what is adsorbed. Each fragment is alone in its cell on a clean face, where a film that grows is crowded and rough. Energies are electronic, with no zero-point energy unless they say so. The slab is Al66Ti18, with its lowest 48 atoms held, in a cell of 1.40 nm² by 25 Å, with a dipole correction. Its k-mesh is 2×2 shifted for structures and 3×3 shifted for energies, which are extrapolated from a Gaussian smearing of 0.2 eV. Each energy had a search for lower electronic states. rev-vdW-DF2's also tested for a magnet, and the other methods have spin only where it found one. Free molecules and solids were relaxed in rev-vdW-DF2 too, in cells and meshes of their own, and each method has one cutoff for them and the slab. Atoms count as bonded within 1.22 times the sum of their covalent radii plus 0.1 Å, and hollows of different stacking aren't told apart. Wavenumbers are with the slab held still, so by the reduced mass the stretch of a bond to one of its atoms is too low, by up to about half where that atom is much the lighter.", "search": "The learned potential PET-MAD relaxed 32 starts, which were made by docking it at random sites. Another learned potential relaxed 48 more starts. DFT relaxed 3 of the proposed structures.", "known_errors": ["Against 9 binding energies of H, O and small molecules on Ru, Rh and Ir, derived from measurements, the mean absolute error was 0.33 eV (29% of the mean size) in rev-vdW-DF2, 0.49 (43%) in r²SCAN+rVV10, 0.33 (29%) in optB88-vdW and 0.29 (25%) in RPBE. In rev-vdW-DF2, all of them were too strong. RPBE's error is mostly that of NH₃ and two alkanes, which it binds too weakly or not at all. In rev-vdW-DF2, 7 differences between them of over 0.2 eV (0.61 on average) were 25% off, and 100% had the right sign. So rev-vdW-DF2 missed our pass mark (0.2 eV and 25%, with differences under 50% off and 85% right in sign). Trends between faces are barely tested. No measured case had a halogen, a precursor or a large ligand, or was on Mo or a compound.", "A random 75 early fragments were searched again, about three times as hard and from another seed. In rev-vdW-DF2 that found a state over 0.1 eV lower (3% of a mean formation energy) in 6 of them, by at most 0.8 eV. The larger ones among them had had about 50 to 65 starts on PET-MAD, where later ones have 112."], "adsorption_energy_eV": {"reaction": "I(g) → I*", "unpaired_electrons_in_the_gas": 1, "rev-vdW-DF2": -2.71, "r²SCAN+rVV10": -2.75, "optB88-vdW": -2.72, "RPBE": -2.3, "range": "0.45 eV, 17% of their mean size (0.04 eV without RPBE)", "signs": "agree"}, "formation_energy_eV": {"reaction": "HI(g) → I* + 0.5 H2(g)", "rev-vdW-DF2": -1.59, "r²SCAN+rVV10": -1.65, "optB88-vdW": -1.65, "RPBE": -1.27, "range": "0.38 eV, 25% of their mean size (0.06 eV without RPBE)", "signs": "agree"}, "desorption": {"about": "Whole, by detailed balance with an ideal gas, assuming that every collision sticks with no barrier, on 15 sites a nm². It may react sooner. The adsorbate's atoms vibrate harmonically on a rigid slab, with imaginary modes and those under 50 cm⁻¹ raised to that, which understates the entropy of what is loosely bound.", "°C": [200, 300, 400], "rev-vdW-DF2_zero_point_change_on_adsorbing_eV": 0.01, "free_energy_of_adsorption_at_10_Pa_eV": {"rev-vdW-DF2": [-1.73, -1.53, -1.33], "r²SCAN+rVV10": [-1.77, -1.56, -1.36], "optB88-vdW": [-1.74, -1.54, -1.34], "RPBE": [-1.33, -1.12, -0.92]}, "log10_rate_constant_per_s": {"rev-vdW-DF2": [-14.6, -9.7, -6.2], "r²SCAN+rVV10": [-15.0, -9.9, -6.4], "optB88-vdW": [-14.7, -9.8, -6.3], "RPBE": [-10.3, -6.1, -3.1], "range": [4.7, 3.8, 3.3], "range_without_RPBE": [0.4, 0.2, 0.2]}}, "in_rev-vdW-DF2": {"bonded": "I to 2 Al", "bonds_to_the_slab_Å": {"I1–Al(s)": [2.79, 2.79]}, "bader_charge_e": -0.71, "work_function_eV": {"clean": 4.3, "with_it": 4.44}, "largest_move_of_a_slab_atom_Å": 0.07, "wavenumbers_cm-1": "23 46 104", "structure_Å": "I1 0.00 0.00 2.45; Al(s) 1.41 0.11 0.04; Al(s) -1.40 0.11 0.04"}, "run_times": ["a search for a fragment's poses with the learned potential PET-MAD (85 atoms): 57 s on 16 vCPUs (AMD EPYC).", "relaxations with a learned potential, and not DFT (85 atoms): 4 s on one shared H100.", "rev-vdW-DF2 relaxation of a slab, 4 runs (84 to 85 atoms): 22 to 70 s each on 16 vCPUs (AMD EPYC).", "rev-vdW-DF2 single point on a slab, with a search for lower electronic states, 3 runs (84 to 85 atoms): 16 to 333 s each on 16 vCPUs (AMD EPYC).", "r²SCAN+rVV10 single point on a slab, with a search for lower electronic states, 2 runs (84 to 85 atoms): 87 to 160 s each on 16 vCPUs (AMD EPYC, Intel Xeon).", "optB88-vdW single point on a slab, with a search for lower electronic states, 2 runs (84 to 85 atoms): 23 to 36 s each on 16 vCPUs (AMD EPYC).", "RPBE single point on a slab, with a search for lower electronic states, 2 runs (84 to 85 atoms): 21 to 44 s each on 16 vCPUs (AMD EPYC, Intel Xeon).", "rev-vdW-DF2 force constants of an adsorbate by finite differences in the DFT code (85 atoms): 97 s on 16 vCPUs (Intel Xeon)."]}